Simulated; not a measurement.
{"formula": "CsP3O8", "space_group": "P-3", "property": "refractive index and optical absorption", "method": {"name": "r²SCAN by independent particles, moved to HSE06's gap, without excitons, local fields, phonons or spin–orbit coupling", "program": "dft", "known_error": "In our tests on 54 crystals with direct gaps over 1.2 eV, it missed the refractive index measured below the gap by 3% on average, while Abbe numbers were about a quarter too high, and absorption near the edge was often only half the measured."}, "notes": ["The onsets share the error of HSE06's gap. In our tests on 19 crystals other than halides to which it gave over 6 eV, HSE06 missed the measured gap, mostly an edge of absorption, by 0.65 eV on average, and was usually too narrow.", "The remaining notes are on the crystal's structure and ground state.", "The gap in r²SCAN is typically 20 to 30% too narrow, by our tests."], "structure": {"cell": {"a": 4.552, "c": 9.261}, "sites": [["Cs", "1a", 0, 0, 0], ["P", "1b", 0, 0, 0.5], ["P", "2d", "1/3", "2/3", 0.3324], ["O", "2d", "1/3", "2/3", 0.1728], ["O", "6g", 0.0472, 0.3218, 0.3929]], "relaxed_in": "r²SCAN", "starting_structure": "a calculated one from the Open Quantum Materials Database"}, "values": {"refractive_index_at_long_wavelengths": 1.6, "electronic_permittivity": 2.57, "refractive_index_at_589_nm": 1.61, "refractive_index_at_589_nm_by_polarisation": {"across c": 1.61, "along c": 1.63}, "birefringence_at_long_wavelengths": 0.02, "birefringence_at_589_nm": 0.021, "abbe_number": 83, "onset_of_direct_absorption_at_1_per_μm_eV": 7.89, "onset_above_band_gap_eV": 0.7, "onset_of_direct_absorption_at_10_per_μm_eV": 8.19, "direct_absorption_at_589_nm_per_μm": 0, "efficiency_of_an_ideal_solar_cell_0.5_μm_thick_by_direct_absorption_percent": 0.0}, "ground_state": {"method": "r²SCAN", "program": "dft", "energy_above_hull_meV_per_atom": 10, "magnetic_order": "none"}, "notes_on_the_results": {"notes": ["Every transition is moved up by 1.21 eV, which makes the least direct gap 7.30 eV, as in HSE06. The band gap in HSE06 is 7.18 eV, and without phonons nothing is absorbed between the two.", "The transition across r²SCAN's least direct gap, at Γ, is forbidden or nearly so: its Kane energy 2|p|²/m is under 0.01 eV. The first transition at that point whose mean Kane energy is 1 eV or more lies 1.38 eV higher.", "Direct absorption that is under 1 per μm, but can still matter in a thick piece, begins at the least direct gap of 7.30 eV.", "Some polarisation reaches 1 per μm at 7.80 eV, and at 8.07 eV all of them do, a spread of 0.27 eV. By axis, it is first reached at 8.07 eV across c and 7.80 eV along c.", "Up to 14 eV, the mean ε₂, smoothed by 0.1 eV, has peaks of 1.1 at 8.3 eV, 1.3 at 9.2 eV, 2.3 at 10.9 eV and 3.0 at 12.4 eV."]}, "run_times": {"this_property": ["HSE06 single point (12 atoms, 32 k-points): 7 s on 16 vCPUs (AMD EPYC).", "r²SCAN single point with independent-particle optics (12 atoms, 108 k-points, 75 bands, k·p interpolation between the k-points): 21 s on 4 vCPUs (Intel Xeon).", "r²SCAN single point with independent-particle optics (12 atoms, 108 k-points, 1 k-point for the optics, 26 empty bands): 10 s on 4 vCPUs (Intel Xeon).", "Together these used 3.9 vCPU-minutes."]}}